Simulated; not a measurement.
{"series": "Guests making the same hops into vacancies of amorphous Ta₂N, in which only the guest changes", "guest": "Li", "host": "amorphous Ta₂N", "what": "One Li atom on a site of Ta, hopping into a vacancy of that site's element beside it. A real glass needn't diffuse by vacancies, which can close up, above all when it's warm.", "method": "Plane-wave PAW DFT in our DFT code, in neutral cells at the host's own lattice, with a Gaussian smearing of 0.1 eV and no vibrational terms. r²SCAN relaxed the atoms to about 0.025 eV/Å, and ran climbing-image elastic bands to 0.06, at the one k-point (¼, ¼, ¼) and without the program's default test that a top has only one unstable direction. Its energies are single points with a search for lower electronic states, on a shifted 2×2×2 mesh, with a smooth cutoff centred on 510 eV, and are extrapolated to no smearing. PBEsol and RPBE have the same structures, scaled to the host's volume in that functional, with no relaxation or search of their own, so a very low barrier can come out negative. They start from r²SCAN's state, or for a foreign guest from V to Ni afresh, with a moment on it.", "search": "The learned potential PET-MAD-S 1.6 tried 24 random vacancies, each with up to three of its nearest like atoms. 23 stayed open at both ends of a hop with a barrier, and each took its easiest such hop. r²SCAN ran 12 of them for the host's own atom, and these are among those that it confirmed. So they aren't a fair sample of all its sites, and probably favour that atom over a guest. A guest starts from that atom's band. The potential also relaxed three bowed paths for it, and r²SCAN ran the lowest that went another way, if that was about as low. Other neighbours' hops, and the vacancy's way back round the guest, weren't tried.", "definitions": "The substitution energy is that of exchanging a host atom for the guest, with both elements as reservoirs. It and the binding count from any lower state to which the host relaxed once its atom was put back (host_settled_by_eV). A vacancy's formation energy is against its own element too. The binding is positive where the guest makes the vacancy cheaper to form. The barrier is the path's top over its start. The activation over the host's own atom is the guest's barrier, less that atom's on the same hop and less the binding. An element's reference is its crystal, relaxed in each functional: body-centred cubic Li; body-centred cubic Ta. A rate is (kT/h) exp(−barrier/kT), with that prefactor assumed, for a guest that is already at the start. It ignores the hop back, and so is no rate of diffusion. Neighbours lie within 0.45 Å of the sum of the two covalent radii. Charges and volumes are Bader's, and are null where the program warned of unstable basins at or beside the guest, and for Be, whose charges proved erratic. Moments are Hirshfeld's, and in a host that is otherwise no magnet a small one on the cell alone may be an artefact. atoms_near lists those within 3.6 Å of the guest, by their x, y and z from it in Å. band is at the one k-point, and gives each image's distance of the guest from its start in Å, and its energy in eV. Of the other bands, an unfinished one was usually stopped as too high, so its top is no saddle, and one to no well ends under 0.05 eV below its top. band's_warnings are the program's own codes. estimated_change_at_a_relaxed_volume_eV comes from the pressures and the bulk modulus, and isn't included in any value.", "lab_check": "This sort of host hasn't been checked. In metallic glasses, changes between guests in the main method's mean activation over the host's own atom missed those in measured activation energies of diffusion by 105% of their size.", "known_errors": "Sites differ, and one guest's barriers in one host scatter by a median 60% of their mean. A missed path leaves a barrier too high. Twice as many bowed paths from another seed moved 48 barriers by a mean of 0.000 eV (0.0% of their mean size). Going from the one k-point to the mesh moved 1309 barriers of voids and vacancies by a mean of 0.05 eV (5% of their mean size), and a 3×3×3 mesh then moved 16 voids' barriers by a mean of 0.02 eV (1% of their mean size). VASP's r²SCAN, on the same structures, differed from 23 barriers by a mean of 0.005 eV (0.5% of their mean size). The test of a top's order left 13 voids' barriers unchanged, 12 of them in metallic glasses. Three more, in trial cells of nitrides, gave no comparison, as the repeat found a lower start. No larger cell was tried.", "the_host": {"cells": "3 periodic cells with no surface, chosen from four or five for a low energy and no strong Bragg peak, though so small a cell can be partly ordered or demixed. Learned potentials quenched them from the melt (NEP89, under 1 GPa, at about 600 K/ps; PET-MAD-S 1.6 at about 3000 K/ps), with springs to keep hot anions from pairing. The learned PET-MAD-S 1.6 annealed each briefly and kept whichever of 460 or more local disturbances, swaps of unlike atoms among them, lowered it, and r²SCAN relaxed it to about zero stress. Such a glass can still settle further, and a deposited film can be more porous, less pure or crystalline.", "atoms_in_a_cell": {"N": 36, "Ta": 72}, "in_r²SCAN_without_spin": {"density_g_cm3": 14.87, "one_cell's_rough_bulk_modulus_GPa": 240, "states_at_the_Fermi_level_per_eV_and_atom": 0.42, "mean_Bader_charges_e": {"N": -1.76, "Ta": 0.88}}}, "over_the_hops": {"on_Ta_sites": {"substitution_energy_eV": {"count": 4, "mean": {"r²SCAN": 0.41, "PBEsol": 0.55, "RPBE": 0.32}, "r²SCAN's_range": [0.12, 0.55], "r²SCAN's_standard_error": 0.1, "methods'_agreement_beyond_0.05_eV": {"on_each_member's_sign": {"agree": 3, "disagree": 0, "too_close_to_tell": 1}, "on_each_pair's_order": {"agree": 4, "disagree": 0, "too_close_to_tell": 2}}}, "binding_to_the_vacancy_eV": {"count": 3, "mean": {"r²SCAN": 0.31, "PBEsol": 0.26, "RPBE": 0.3}, "r²SCAN's_range": [0.09, 0.62], "r²SCAN's_standard_error": 0.16, "methods'_agreement_beyond_0.05_eV": {"on_each_member's_sign": {"agree": 3, "disagree": 0}, "on_each_pair's_order": {"agree": 2, "disagree": 0, "too_close_to_tell": 1}}}, "barrier_eV": {"count": 2, "mean": {"r²SCAN": 0.37, "PBEsol": 0.33, "RPBE": 0.29}, "r²SCAN's_range": [0.31, 0.44], "r²SCAN's_standard_error": 0.07, "methods'_agreement_beyond_0.05_eV": {"on_each_member's_sign": {"agree": 2, "disagree": 0}, "on_each_pair's_order": {"agree": 0, "disagree": 0, "too_close_to_tell": 1}}}, "activation_over_the_host's_own_atom_eV": {"count": 2, "mean": {"r²SCAN": -0.61, "PBEsol": -0.6, "RPBE": -0.66}, "r²SCAN's_range": [-0.82, -0.4], "r²SCAN's_standard_error": 0.21, "methods'_agreement_beyond_0.05_eV": {"on_each_member's_sign": {"agree": 2, "disagree": 0}, "on_each_pair's_order": {"agree": 1, "disagree": 0}}}}}, "hops": [{"hop": 1, "cell": 1, "between_sites_of": "Ta", "no_barrier": "The guest hardly rests at its start, as its path rises by under 0.05 eV, on the band or in the single points.", "no_binding": "The pair falls from its start with hardly any barrier, so that is no resting place.", "substitution_energy_eV": {"r²SCAN": 0.55, "PBEsol": 0.73, "RPBE": 0.49}, "barrier_of_the_host's_own_atom_eV": {"r²SCAN": 0.29, "PBEsol": 0.47, "RPBE": 0.35}, "vacancy's_formation_energy_with_no_guest_eV": {"r²SCAN": 2.66, "PBEsol": 2.77, "RPBE": 2.37}, "in_r²SCAN": {"with_no_vacancy": {"distance_from_the_site_Å": 0.1, "neighbours": {"N": {"count": 3, "shortest_Å": 1.96, "mean_Å": 2.08}, "Ta": {"count": 9, "shortest_Å": 2.7, "mean_Å": 2.98}}, "charge_e": 0.85, "volume_Å³": 3.0, "moment_μB": 0.0}, "at_the_start": {"neighbours": {"N": {"count": 3, "shortest_Å": 1.93, "mean_Å": 2.05}, "Ta": {"count": 8, "shortest_Å": 2.75, "mean_Å": 2.98}}, "charge_e": 0.86, "volume_Å³": 3.2, "moment_μB": 0.0}}}, {"hop": 2, "cell": 1, "between_sites_of": "Ta", "barrier_eV": {"r²SCAN": 0.44, "PBEsol": 0.34, "RPBE": 0.35}, "end_over_start_eV": {"r²SCAN": -0.32, "PBEsol": -0.43, "RPBE": -0.32}, "substitution_energy_eV": {"r²SCAN": 0.52, "PBEsol": 0.74, "RPBE": 0.41}, "binding_to_the_vacancy_eV": {"r²SCAN": 0.09, "PBEsol": 0.1, "RPBE": 0.06}, "activation_over_the_host's_own_atom_eV": {"r²SCAN": -0.82, "PBEsol": -0.85, "RPBE": -0.86}, "barrier_of_the_host's_own_atom_eV": {"r²SCAN": 1.17, "PBEsol": 1.09, "RPBE": 1.15}, "vacancy's_formation_energy_with_no_guest_eV": {"PBEsol": 1.79, "RPBE": 1.34}, "log10_of_the_hop's_rate_per_s": {"100 °C": {"r²SCAN": 7.0, "PBEsol": 8.4, "RPBE": 8.2, "spread": 1.4}, "400 °C": {"r²SCAN": 9.9, "PBEsol": 10.6, "RPBE": 10.5, "spread": 0.7}}, "in_r²SCAN": {"with_no_vacancy": {"distance_from_the_site_Å": 0.1, "neighbours": {"N": {"count": 4, "shortest_Å": 1.91, "mean_Å": 2.09}, "Ta": {"count": 11, "shortest_Å": 2.62, "mean_Å": 3.07}}, "charge_e": 0.86, "volume_Å³": 2.8, "moment_μB": 0.0}, "at_the_start": {"neighbours": {"N": {"count": 4, "shortest_Å": 1.88, "mean_Å": 2.06}, "Ta": {"count": 10, "shortest_Å": 2.59, "mean_Å": 3.08}}, "charge_e": 0.87, "volume_Å³": 2.8, "moment_μB": 0.0}, "at_the_top": {"neighbours": {"N": {"count": 3, "shortest_Å": 1.9, "mean_Å": 2.1}, "Ta": {"count": 6, "shortest_Å": 2.51, "mean_Å": 2.72}}, "charge_e": 0.84, "volume_Å³": 2.9, "moment_μB": 0.0}, "moving_most_across_the_top": "the guest", "at_the_end": {"neighbours": {"N": {"count": 2, "shortest_Å": 1.97, "mean_Å": 1.98}, "Ta": {"count": 9, "shortest_Å": 2.64, "mean_Å": 2.96}}, "charge_e": 0.85, "volume_Å³": 3.0, "moment_μB": 0.0}, "jump_Å": 3.04, "neighbours_left_behind": 9, "other_atoms_that_moved_over_1_Å": [], "band": [[0.0, 0.0], [0.0, 0.07], [0.2, 0.25], [0.6, 0.46], [1.2], [1.7, 0.43], [2.2, 0.16], [2.6, -0.11], [3.0, -0.2]], "moved_with_spin": false, "rise_in_the_cell's_pressure_from_start_to_top_GPa": -0.41, "estimated_change_at_a_relaxed_volume_eV": {"barrier": -0.03}}}, {"hop": 3, "cell": 2, "between_sites_of": "Ta", "no_barrier": "From both sites the guest relaxed to within 1 Å of one place, so it makes no hop between them.", "substitution_energy_eV": {"r²SCAN": 0.43, "PBEsol": 0.47, "RPBE": 0.41}, "binding_to_the_vacancy_eV": {"r²SCAN": 0.62, "PBEsol": 0.62, "RPBE": 0.65}, "barrier_of_the_host's_own_atom_eV": {"r²SCAN": 0.72, "PBEsol": 0.58, "RPBE": 0.71}, "vacancy's_formation_energy_with_no_guest_eV": {"r²SCAN": 1.71, "PBEsol": 1.98, "RPBE": 1.4}, "in_r²SCAN": {"with_no_vacancy": {"distance_from_the_site_Å": 0.3, "neighbours": {"N": {"count": 2, "shortest_Å": 1.99, "mean_Å": 2.19}, "Ta": {"count": 9, "shortest_Å": 2.68, "mean_Å": 2.92}}, "charge_e": 0.83, "volume_Å³": 3.0, "moment_μB": 0.0}, "at_the_start": {"neighbours": {"N": {"count": 1, "shortest_Å": 2.12, "mean_Å": 2.12}, "Ta": {"count": 8, "shortest_Å": 2.91, "mean_Å": 3.11}}, "charge_e": 0.87, "volume_Å³": 3.8, "moment_μB": 0.0, "atoms_near": "N 1.15 -1.28 -1.24; N -0.91 2.23 1.03; Ta -0.59 2.54 -1.30; Ta 2.56 0.22 -1.52; Ta 0.93 -2.85 0.10; Ta -2.45 -1.73 0.32; N -1.96 -1.70 -1.67; Ta -0.64 -1.30 2.73; Ta -0.04 -1.02 -3.09; Ta -2.97 1.06 0.92; Ta -2.67 0.25 -1.97; N -2.59 2.06 -0.91; N 0.10 0.48 3.53; Ta 0.84 3.02 1.74"}}}, {"hop": 4, "cell": 3, "between_sites_of": "Ta", "barrier_eV": {"r²SCAN": 0.31, "PBEsol": 0.33, "RPBE": 0.23}, "end_over_start_eV": {"r²SCAN": -0.12, "PBEsol": 0.02, "RPBE": -0.19}, "substitution_energy_eV": {"r²SCAN": 0.12, "PBEsol": 0.28, "RPBE": -0.03}, "binding_to_the_vacancy_eV": {"r²SCAN": 0.21, "PBEsol": 0.06, "RPBE": 0.2}, "activation_over_the_host's_own_atom_eV": {"r²SCAN": -0.4, "PBEsol": -0.34, "RPBE": -0.45}, "barrier_of_the_host's_own_atom_eV": {"r²SCAN": 0.5, "PBEsol": 0.61, "RPBE": 0.48}, "vacancy's_formation_energy_with_no_guest_eV": {"PBEsol": 2.78, "RPBE": 2.59}, "log10_of_the_hop's_rate_per_s": {"100 °C": {"r²SCAN": 8.7, "PBEsol": 8.5, "RPBE": 9.8, "spread": 1.3}, "400 °C": {"r²SCAN": 10.8, "PBEsol": 10.7, "RPBE": 11.5, "spread": 0.8}}, "in_r²SCAN": {"with_no_vacancy": {"distance_from_the_site_Å": 0.1, "neighbours": {"N": {"count": 5, "shortest_Å": 2.14, "mean_Å": 2.18}, "Ta": {"count": 8, "shortest_Å": 2.76, "mean_Å": 2.98}}, "charge_e": 0.88, "volume_Å³": 2.9, "moment_μB": 0.0}, "at_the_start": {"neighbours": {"N": {"count": 5, "shortest_Å": 2.12, "mean_Å": 2.19}, "Ta": {"count": 7, "shortest_Å": 2.79, "mean_Å": 3.01}}, "charge_e": 0.89, "volume_Å³": 3.1, "moment_μB": 0.0, "atoms_near": "N -0.75 -1.88 0.62; N -1.69 1.19 0.52; N 2.06 -0.35 -0.43; N -0.71 -0.71 -2.04; N 1.02 2.01 0.31; Ta 2.40 0.79 1.17; Ta -2.58 -0.77 1.06; Ta 1.52 -1.28 -2.11; Ta -2.21 1.14 -1.58; Ta -0.78 -2.68 -1.29; Ta -0.62 3.05 -0.23; Ta 0.95 -3.01 1.17; Ta -1.49 2.01 2.53"}, "at_the_top": {"neighbours": {"N": {"count": 2, "shortest_Å": 1.94, "mean_Å": 2.14}, "Ta": {"count": 6, "shortest_Å": 2.7, "mean_Å": 3.01}}, "charge_e": 0.87, "volume_Å³": 3.5, "moment_μB": 0.0, "atoms_near": "N -0.76 -1.67 -0.64; N -1.67 1.46 -0.73; Ta 2.46 1.11 -0.16; Ta -2.66 -0.49 -0.25; N 1.06 2.32 -1.00; N 2.16 -0.01 -1.78; Ta -1.49 2.34 1.24; Ta 0.95 -2.92 -0.07; Ta 2.35 -1.13 1.95; Ta 1.26 1.41 2.69; N -0.73 -0.47 -3.38; Ta -0.79 -2.40 -2.55"}, "moving_most_across_the_top": "the guest", "at_the_end": {"neighbours": {"N": {"count": 1, "shortest_Å": 2.03, "mean_Å": 2.03}, "Ta": {"count": 10, "shortest_Å": 2.72, "mean_Å": 3.0}}, "charge_e": 0.84, "volume_Å³": 3.3, "moment_μB": 0.0}, "jump_Å": 2.54, "neighbours_left_behind": 8, "other_atoms_that_moved_over_1_Å": [], "band": [[0.0, 0.0], [0.4, 0.09], [1.0, 0.28], [1.3, 0.31], [1.7, 0.26], [2.2, 0.01], [2.5, -0.09]], "moved_with_spin": false, "rise_in_the_cell's_pressure_from_start_to_top_GPa": 0.24, "estimated_change_at_a_relaxed_volume_eV": {"barrier": 0.01}}}], "run_times": ["r²SCAN relaxations and elastic bands in our DFT code, for a hop into a vacancy, 8 runs (107 atoms): 20 to 65 s each on one H200.", "searches for lower electronic states, and single points in r²SCAN, PBEsol and RPBE, in our DFT code, 14 runs (107 to 108 atoms): 44 to 171 s each on one H200.", "a search for paths on the learned potential PET-MAD-S 1.6, 4 runs (107 atoms): 41 to 843 s each on 4 vCPUs (AMD EPYC, Intel Xeon).", "r²SCAN relaxations in our DFT code, of a guest on the host's site, 4 runs (108 atoms): 322 to 472 s each on 8 vCPUs (AMD EPYC).", "r²SCAN relaxation of an element's crystal in our DFT code, 2 runs (1 atoms): 8 to 11 s each on 8 vCPUs (AMD EPYC).", "PBEsol relaxation of an element's crystal in our DFT code, 2 runs (1 atoms): 7 to 8 s each on 8 vCPUs (AMD EPYC).", "RPBE relaxation of an element's crystal in our DFT code, 2 runs (1 atoms): 6 to 9 s each on 8 vCPUs (AMD EPYC).", "searches for lower electronic states, and single points in r²SCAN, PBEsol and RPBE, in our DFT code (108 atoms): 56 s on one H100."]}